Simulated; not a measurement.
{"fragment": "Ta(NH3)I5", "formula": "TaH3NI5", "face": "ε-TaN(10-11)", "about": "Part of a network of reactions for the thermal atomic layer deposition of TaN on itself. The slab was cut from the crystal at rev-vdW-DF2's lattice (a = 5.210, c = 2.913 Å), and is 9.2 Å thick, with its lowest 58% of atoms held and N outermost. In rev-vdW-DF2 it had the lowest surface energy of 12 endings with the film's own formula, of 4 low-index faces that aren't polar, each in its smallest cell. In rev-vdW-DF2's tests of this slab with Cl, CO and an adatom, a finer k-mesh than the energies' moved an energy of adsorption by up to 0.02 eV (0.7%), a wider cell (where the site was the same) by 0.006 eV (0.3%), and more held layers by 0.03 eV (1.1%), where the percentages are of those energies' mean size. Vibrations are taken on a rigid slab, so by the reduced mass the stretch of a bond to one of its N, other than H's, can be a quarter or more too low. The film is taken to be this form of the crystal, though it may grow in another, or be amorphous.", "method": "Plane-wave PAW DFT. rev-vdW-DF2 made the structures and vibrations, from starts that learned potentials proposed, and r²SCAN+rVV10, optB88-vdW and RPBE are single points on those structures. optB88-vdW is close kin to rev-vdW-DF2, so their agreement shows little, and RPBE has no dispersion, so it binds large fragments too weakly. A star marks what is adsorbed. Each fragment is alone in its cell on a clean face, where a film that grows is crowded and rough. Energies are electronic, with no zero-point energy unless they say so. The slab is Ta48N48, with its lowest 56 atoms held, in a cell of 1.12 nm² by 27.5 Å, with a dipole correction. Its k-mesh is 2×2 shifted for structures and 3×3 shifted for energies, which are extrapolated from a Gaussian smearing of 0.2 eV. Each energy had a search for lower electronic states. rev-vdW-DF2's also tested for a magnet, and the other methods have spin only where it found one. Free molecules and solids were relaxed in rev-vdW-DF2 too, in cells and meshes of their own, and each method has one cutoff for them and the slab. Atoms count as bonded within 1.22 times the sum of their covalent radii plus 0.1 Å, and hollows of different stacking aren't told apart. Wavenumbers are with the slab held still, so by the reduced mass the stretch of a bond to one of its atoms is too low, by up to about half where that atom is much the lighter.", "search": "The learned potential PET-MAD relaxed 112 starts, which were made by docking it at random sites. It then tried 96 changes to the lowest. Another learned potential relaxed 144 more starts. DFT relaxed 5 of the proposed structures.", "known_errors": ["Against 9 binding energies of H, O and small molecules on Ru, Rh and Ir, derived from measurements, the mean absolute error was 0.33 eV (29% of the mean size) in rev-vdW-DF2, 0.49 (43%) in r²SCAN+rVV10, 0.33 (29%) in optB88-vdW and 0.29 (25%) in RPBE. In rev-vdW-DF2, all of them were too strong. RPBE's error is mostly that of NH₃ and two alkanes, which it binds too weakly or not at all. In rev-vdW-DF2, 7 differences between them of over 0.2 eV (0.61 on average) were 25% off, and 100% had the right sign. So rev-vdW-DF2 missed our pass mark (0.2 eV and 25%, with differences under 50% off and 85% right in sign). Trends between faces are barely tested. No measured case had a halogen, a precursor or a large ligand, or was on Mo or a compound.", "In all 26 whole reactions that were checked against tabulated enthalpies (of metal halides, carbonyls and RuO₄), all four methods put the way from the gaseous precursor to the film too far uphill, by a mean 1.6 to 1.9 eV a molecule (47% to 57% of the mean size). Their spread doesn't show this error, and how it's shared among the steps is unknown.", "A random 75 early fragments were searched again, about three times as hard and from another seed. In rev-vdW-DF2 that found a state over 0.1 eV lower (3% of a mean formation energy) in 6 of them, by at most 0.8 eV. The larger ones among them had had about 50 to 65 starts on PET-MAD, where later ones have 112."], "first_starts_that_became_something_else_on_PET-MAD": {"Ta(NH3)I4* + I*": 33, "Ta(NH3)I2* + 3 I*": 27, "Ta(NH3)I3* + 2 I*": 27, "TaI2* + NH3* + 3 I*": 3, "others": 6}, "formation_energy_eV": {"reaction": "Ta(solid) + 5 HI(g) + NH3(g) → Ta(NH3)I5* + 2.5 H2(g)", "rev-vdW-DF2": -7.83, "r²SCAN+rVV10": -8.87, "optB88-vdW": -8.32, "RPBE": -5.4, "range": "3.47 eV, 46% of their mean size (1.04 eV without RPBE)", "signs": "agree"}, "in_rev-vdW-DF2": {"bonded": "I to 1 Ta; I to 2 Ta; I to 3 Ta", "bonds_to_the_slab_Å": {"I2–Ta(s)": [2.87], "I3–Ta(s)": [2.87, 3.13], "I4–Ta(s)": [2.9, 3.17, 3.44]}, "own_bonds_Å": {"Ta1–I2": 2.84, "Ta1–I3": 3.05, "Ta1–I4": 3.1, "Ta1–I5": 2.71, "Ta1–I6": 2.69, "Ta1–N7": 2.23}, "bader_charge_e": -0.81, "bader_charges_e": {"Ta1": 1.47, "I2": -0.47, "I3": -0.49, "I4": -0.52, "I5": -0.45, "I6": -0.43, "N7": -1.14}, "work_function_eV": {"clean": 4.28, "with_it": 4.54}, "d_band_centre_of_the_bonded_atoms_when_clean_eV": 0.91, "moment_of_the_cell_μB": 1.66, "largest_move_of_a_slab_atom_Å": 0.09, "wavenumbers_cm-1": "15 18 23 37 42 46 51 53 62 67 71 80 104 114 122 130 163 168 180 193 329 408 678 730 1273 1573 1591 2895 3344 3405", "poses_and_their_eV_above_it_on_the_structures_mesh": [["I to 1 Ta; I to 2 Ta; I to 3 Ta", 0.0], ["I to 2 Ta (×2); I to 1 Ta", 0.03]], "structure_Å": "Ta1 0.00 0.00 3.25; I2 1.49 -2.16 2.17; I3 -2.48 -0.78 1.65; I4 2.02 1.70 1.63; I5 1.51 1.07 5.23; I6 -1.30 -1.53 5.04; N7 -1.05 1.94 2.93; H8 -1.18 2.11 1.90; H9 -1.99 1.96 3.36; H10 -0.53 2.73 3.32; Ta(s) 2.45 -1.68 -0.49; Ta(s) -1.66 -1.70 -1.23; Ta(s) -2.97 1.02 -0.53; Ta(s) 3.71 0.91 -1.26; Ta(s) 0.23 0.94 -0.87; Ta(s) 2.44 3.58 -0.54"}, "doubts": ["Some of these results are doubtful; see the notes after them."], "notes_on_the_results": {"doubts": ["In DFT 2 of its 5 starts didn't stay whole, and the lowest of those became Ta(NH3)I4* + I*, so this minimum may be a high and short-lived one, whose energy is no guide to how strongly the face binds it."]}, "run_times": ["a search for a fragment's poses with the learned potential PET-MAD (106 atoms): 952 s on 16 vCPUs (Intel Xeon).", "relaxations with a learned potential, and not DFT (106 atoms): 34 s on one shared H100.", "rev-vdW-DF2 relaxation of a slab, 6 runs (96 to 106 atoms): 72 to 1,405 s each on 16 vCPUs (AMD EPYC).", "rev-vdW-DF2 single point on a slab, with a search for lower electronic states, 2 runs (96 atoms): 88 to 674 s each on 16 vCPUs (AMD EPYC, Intel Xeon).", "r²SCAN+rVV10 single point on a slab, with a search for lower electronic states (96 atoms): 280 s on 16 vCPUs (AMD EPYC).", "optB88-vdW single point on a slab, with a search for lower electronic states (96 atoms): 127 s on 16 vCPUs (Intel Xeon).", "RPBE single point on a slab, with a search for lower electronic states (96 atoms): 103 s on 16 vCPUs (Intel Xeon).", "rev-vdW-DF2 single point on a slab, with a search for lower electronic states, 2 runs (106 atoms): 412 to 1,004 s each on 32 vCPUs (AMD EPYC, Intel Xeon).", "rev-vdW-DF2 force constants of an adsorbate by finite differences in the DFT code, 2 runs (106 atoms): 1,340 to 1,589 s each on 16 vCPUs (AMD EPYC).", "r²SCAN+rVV10 single point on a slab, with a search for lower electronic states (106 atoms): 1,223 s on 32 vCPUs (AMD EPYC).", "optB88-vdW single point on a slab, with a search for lower electronic states (106 atoms): 1,131 s on 32 vCPUs (Intel Xeon).", "RPBE single point on a slab, with a search for lower electronic states (106 atoms): 322 s on 32 vCPUs (AMD EPYC)."]}